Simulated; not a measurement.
{"formula": "C9H7NO4Zn", "space_group": "C2/c", "property": "point defect", "of": {"defect": "Cl on O's site", "site": ["O", "8f", 0.0584, 0.097, 0.5719]}, "method": {"name": "HSE06 supercell at one k-point, with the atoms held where r²SCAN+rVV10 left them after a search in PBEsol, and corrected for its size", "program": "VASP 6.6.1, with our DFT code for the band gap and the permittivities, and pydefect 0.10.1 for the correction"}, "notes": ["Charges from +1 to −1 were calculated, in a supercell of 88 atoms whose images lie 8.5 Å apart. There, at one mean-value k-point, away from Γ, VASP relaxed eleven defect structures with PBEsol, and then, with r²SCAN+rVV10, the best at each charge that the defect held. A relaxation stops, often at its first step in the second functional, once it is predicted to gain under 4 meV more in the first or 8 meV in the second, and that gain is counted. One that runs out of steps may have up to 50 meV left. The size correction (after Kumagai and Oba) uses a static permittivity of 4.2 to 5.0 by axis. Of two sites it is on the one that is lowest at a charge of +1, by 0.13 eV in PBEsol. Its other charges were started only there, and on another site its levels may differ.", "Only the nearest neighbours are listed, so longer bonds may be left out.", "The remaining notes are on the crystal's structure and ground state.", "The gap in r²SCAN+rVV10 is typically 20 to 30% too narrow, by our tests."], "caution": "Some of these results are doubtful; see the notes after them.", "structure": {"cell": {"a": 8.498, "b": 13.953, "c": 7.169, "beta": 112.53}, "sites": [["N", "4e", 0, 0.2316, 0.25], ["H", "4e", 0, 0.5061, 0.25], ["H", "8f", 0.1311, 0.2361, 0.8008], ["H", "8f", 0.1512, 0.3185, 0.6243], ["H", "8f", 0.2265, 0.165, 0.118], ["Zn", "4e", 0, 0.0846, 0.25], ["C", "4e", 0, 0.4284, 0.25], ["C", "8f", 0.1385, 0.2787, 0.2503], ["C", "8f", 0.1448, 0.3789, 0.2606], ["C", "8f", 0.1943, 0.0663, 0.7025], ["C", "8f", 0.2208, 0.2805, 0.7653], ["O", "8f", 0.0584, 0.097, 0.5719], ["O", "8f", 0.2093, 0.01, 0.304]], "relaxed_in": "r²SCAN+rVV10", "starting_structure": "a measured one from the Crystallography Open Database"}, "values": {"host_band_gap_eV": 4.69, "stable_charges": [1, 0], "further_charges_may_be_stable": true, "transition_levels": [{"charges": "+1/0", "above_valence_band_eV": 3.01, "below_conduction_band_eV": 1.68}]}, "ground_state": {"method": "r²SCAN+rVV10", "program": "our DFT code", "energy_above_hull_meV_per_atom": 161, "magnetic_order": "none"}, "notes_on_the_results": {"notes": ["VASP then ran HSE06 on two of the defect's structures and on the perfect cell, with the atoms held. Those are the states that were stable in r²SCAN or might become so, and the hybrid hasn't tested any other charge. The valence-band top is the perfect cell's highest level, moved by r²SCAN's step from its k-point to the true top, and the gap of 4.7 eV is HSE06's by our DFT code.", "As the Fermi level rises through the gap, the defect's charge goes from +1 to 0. (+1/0) lies 3.01 eV above the valence-band top and 1.68 eV below the conduction-band bottom. No negative state was found to be stable in the gap.", "Counting from the valence-band top, the study from r²SCAN+rVV10's energies, in the same gap, has (+1/0) at 2.83 eV.", "At a charge of +1, it has 1 C at 1.72 Å, where O had 1 C at 1.25 Å, and lies 0.4 Å off the site. At a charge of 0, with one unpaired electron and 60% of the atoms' spin on two C and one O, it has 1 C at 1.77 Å, where O had 1 C at 1.25 Å, and lies 0.4 Å off the site.", "At a charge of −1 the extra electrons spread widely from each of the search's usual starting structures that settled in PBEsol, whose conduction band lies too low. A DX centre isn't ruled out.", "HSE06 often makes so wide a gap too narrow, by a few tenths of an eV or, in the widest, by over 2 eV, so levels may lie further from one edge or both than is given, and one just inside the true gap may be missed."], "on_the_method": {"known_error": "Twenty donors' levels were 0.13 eV from measured ones on average, but the eight deeper than 0.1 eV were 0.3 off and the worst 1.2."}}, "run_times": {"this_property": ["Our DFT code, r²SCAN single point (44 atoms, 24 k-points): 13 s on 4 vCPUs (AMD EPYC).", "Our DFT code, r²SCAN single point (44 atoms, 120 k-points): 17 s on 16 vCPUs (AMD EPYC).", "Our DFT code, r²SCAN single point with band energies, 2 runs (44 atoms, 24 k-points): 9 s (bands at 38 k-points) and 17 s (bands at 81 k-points) on 16 vCPUs (AMD EPYC).", "Our DFT code, HSE06 single point with band energies (44 atoms, 20 k-points, bands at 2 k-points): 2.2 min on 16 vCPUs (AMD EPYC).", "Our DFT code, r²SCAN single point with band energies (44 atoms, 60 k-points, bands at 4 k-points): 12 s on 16 vCPUs (AMD EPYC).", "Our DFT code, r²SCAN DFPT Γ-point phonons, permittivity and Born charges with their ground state (44 atoms, 24 k-points, further k-points of its own for the field's response): 76 s on 16 vCPUs (AMD EPYC).", "pydefect, finite-size charge corrections, 11 runs: 2 s each on 4 vCPUs (AMD EPYC), summing to 22 s.", "Its runs, timed or not, include those on the perfect crystal, and the semilocal search for the defect's structures."]}}